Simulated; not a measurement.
{"title": "HCl breaking the last Si–Si back bond of (*Si)SiCl₃, on Si₀.₅Ge₀.₅(100)-(2×1), with one Cl on each dimer atom (after 2 HCl), at site 6", "sort": "cleavage of the last back bond", "process": "chemical etching, by neutral molecules or atoms in a vacuum, with no ions, light or solvent", "equation": "(*Si)SiCl₃ + HCl(g) → *SiH + SiCl₄(g)", "notation": "A star marks an atom that is bound to the rest of the solid, a dot a dangling bond, and (g) one molecule or atom in the gas.", "surface": "Si₀.₅Ge₀.₅(100)-(2×1), with one Cl on each dimer atom. The surface had already been through (*GeCl)(*Si)₂SiCl + HCl(g) → (*Si)₂SiCl₂ + *GeHCl. Then came (*Si)₂SiCl₂ + HCl(g) → (*Si)SiCl₃ + *SiH. Each earlier step gave the lowest such product that a search found, whatever its barrier.", "molecules": ["HCl, hydrogen chloride"], "series": [{"series": "A molecule breaks one of a surface atom's bonds (the etchant: HCl; the proton's relay: none; the atom's end groups: Cl₃; the atom's bonds to the solid: 1; the earlier steps: 2 × HCl; the kind of bond: one to the solid)", "what_changes": "the surface and its site", "here": "Si₀.₅Ge₀.₅(100)-(2×1), with one Cl on each dimer atom; site 6; (*Si)SiCl₃; bond to *Si (a back bond)"}, {"series": "A molecule breaks one of a surface atom's bonds (the etchant: HCl; the proton's relay: none; the surface: Si₀.₅Ge₀.₅(100)-(2×1), with one Cl on each dimer atom; the site: 6; the atom's end groups at first: Cl; the kind of bond: one to the solid; the earlier steps' gas: HCl)", "what_changes": "the number of earlier steps on that atom, and where an atom has unlike bonds the one that breaks", "here": "2, (*Si)SiCl₃, bond to *Si (a back bond)"}], "method": {"slab": "The slab was cut from the bulk crystal, with 7 atomic layers and an H-capped back. The lowest 2 layers and their H are held. For this record DFT relaxed all but the 32 held atoms of the slab's 84 (Ge₂₈Si₂₈H₁₈Cl₁₀), in a periodic cell of 11.07 by 11.07 Å at 90° (1.22 nm²) that is 27.5 Å high. The cell's sides and the held atoms' places were set beforehand, with our DFT code, another plane-wave PAW code.", "dft": "Plane-wave PAW DFT in VASP 6.6.1, with a cutoff of 500 eV, a 2×2 mesh of k-points shifted from Γ by 0.5 and 0.5 of a step, Gaussian smearing of 0.01 eV and a dipole correction. Each gas is one molecule in a box, at the same cutoff. The PAW datasets are VASP's Cl_h, Ge_GW, H_GW and Si, whose projectors are applied in real space on slabs. Structures were converged on r²SCAN+rVV10's own forces, to 0.03 eV/Å unless a doubt says otherwise, by our optimiser, in which a learned potential only chooses the next point. Each energy is then a single point from a fresh start, with its total moment held at a whole number. Where a closed shell on a slab had orbitals that polarise easily, or a narrow gap, a start with opposed moments was tried too, and a triplet if that won, if the gap was narrow or, in r²SCAN+rVV10, if one atom had filled and empty levels close together. A molecule with a small gap was tried at other total moments. Other methods began from r²SCAN+rVV10's moments, and on a slab kept an open shell's total. The lowest state is given, and that search can miss a lower one. The values in HSE06-D3(BJ), rev-vdW-DF2 and RPBE are such single points on r²SCAN+rVV10's structures, and not those methods' own minima or saddles. RPBE has no dispersion term, so can put a state that dispersion binds, as it does a large adsorbed molecule, far too high. Short launches in RPBE start each run, seed its spins, and print the charges of r²SCAN+rVV10's orbitals, which they then hold still. Their energies and forces, of which VASP can warn, aren't used. HSE06's exact exchange is on VASP's coarser grid (PRECFOCK = Fast), which by an estimate puts about 1% of such cases off by 0.02 to 0.05 eV, or over 10% of a small value.", "search": "Paths were searched with the potential PET-MAD (PET-MAD-S 1.6, learned from r²SCAN without spin), with D3(BJ) added. From 1 choice of reacting atoms it relaxed 112 poses with the bonds half made, tried to climb from 16 of them to saddles, and drove the bonds from 10 other starts, and found 10 paths, repeats included. 4 of the lowest paths were then tried in DFT. Each saddle has a negative curvature in DFT, and was followed down on both sides. A lower path, or another reaction altogether, may exist. Any barrier between the gas and the path's start wasn't searched for in DFT. Beside those counts, a second search from 38 new starts, with another learned potential, offered DFT one further path. The lowest product was also sought by a second search, from new starts. ", "zero_point_terms": "They are harmonic, from the vibrations of 11 atoms at and around the reacting bonds, with all the others held. DFT's are from central differences of 0.03 Å, which soften the turning of an X–H, so that a free H₂'s or HF's reads up to about 200i cm⁻¹. "}, "known_errors": ["Where 17 saddles from the same search were set against experiments, mostly for small molecules on silicon and metals, r²SCAN+rVV10's energy from the gas was off by 0.38 eV on average (70% of their mean size), and too low in 16. Against seven measured activation energies of eliminations from silanes, halodisilanes and germanes in the gas, r²SCAN+rVV10 with zero-point terms was off by 0.18 eV on average (8%), and missed our mark on the changes between like reactions (0.28 eV off, or about 100% of their mean size). On those molecules ωB97M-V (7%) and CCSD(T) (5%) met our marks. The highest step of one atom's removal didn't predict the measured activation energies of eight whole etches of Si and SiO₂, and missed our mark. Three of those, all by halogens or their atoms, had a stage for which no path to a stable product was found, and the other five were off by 0.8 eV on average (about 80%). These checks, and any counts of repeated searches, are from calculations in our DFT code, another code. The quickest 26 of 28 steps that were searched afresh in both codes had the same sort of outcome, though in one a search found only a part of the path. Their r²SCAN+rVV10 barriers and other energies differed by a mean 0.018 eV (under 2%), and by at most 0.05 eV but for two reaction energies (0.13 and 0.28 eV), whose searches probably found different products. The other 2 weren't compared.", "In a random 44 steps with a whole barrier, a harder search from another seed moved that by a mean 0.04 eV (3%), and lowered no highest saddle by over 0.05 eV, but in two it found only a barrier 0.3 or 0.5 eV (5 or 48%) higher. Of eight with a partial or stray path, it lowered one by 1.05 eV (75% of those barriers' mean). Of 11 with no barrier, it gave a saddle in one. ", "Energies are electronic ones, extrapolated to no smearing, with no zero-point, thermal or entropy terms and no spin–orbit coupling. They hold for this slab and coverage, and the slab's size wasn't varied for this case.", "A surface that earlier steps prepared may not be in its lowest form. ", "The earlier steps leave the group in a pit, where its neighbours' new atoms can press on it, and its leaving relieves that strain. "], "doubts": ["The alloy is one random arrangement, with each layer half Ge and every dimer Si–Ge, whereas Ge gathers at a real face.", "Some of these results are doubtful; see the notes after them."], "reacting_bonds": {"mechanism_searched": "The reacting Si atom gains Cl, and the Si atom from which it parts gains H.", "site_and_mechanism": "directly", "bonds_to_form": ["Si55–Cl85", "Si47–H86"], "bonds_to_break": ["Cl85–H86", "Si55–Si47"]}, "outcome": "Two saddles were found on the path. On the way other bonds change, and later change back (in intermediate 1, Cl74–H86 formed). A proton is held on the way by the surface's own Cl, so the surface helps this path as a base or a relay would. At its highest saddle the proton has gone to a neighbouring Ge's Cl, which becomes a loosely bound HCl, and delivers it after the bond has parted. ", "values": [{"quantity": "barrier", "definition": "The energy of saddle 1 less that of the path's start. It's the path's largest rise from a minimum to a later saddle.", "eV": {"r²SCAN+rVV10": 1.66, "HSE06-D3(BJ)": 1.71, "rev-vdW-DF2": 1.39, "RPBE": 1.76}, "agreement": "The slab's 3 methods with dispersion span 0.32 eV, or 19% of r²SCAN+rVV10's value.", "zero_point_term_to_add_eV": {"r²SCAN+rVV10": 0.0}}, {"quantity": "saddle's energy from the gas", "definition": "The energy of saddle 1 less that of the reactants apart. It's negative where the saddle lies below the gas's level.", "eV": {"r²SCAN+rVV10": 1.5, "HSE06-D3(BJ)": 1.55, "rev-vdW-DF2": 1.25, "RPBE": 1.8}, "agreement": "The slab's 3 methods with dispersion agree on the sign, and span 0.30 eV, or 20% of r²SCAN+rVV10's value. RPBE, without dispersion, has the same sign as r²SCAN+rVV10.", "zero_point_term_to_add_eV": {"r²SCAN+rVV10": 0.02}}, {"quantity": "reverse barrier", "definition": "The energy of saddle 1 less that of the path's end. It's the largest such rise on the way back from the path's end.", "eV": {"r²SCAN+rVV10": 3.22, "HSE06-D3(BJ)": 3.11, "rev-vdW-DF2": 2.75, "RPBE": 3.98}, "agreement": "The slab's 3 methods with dispersion span 0.47 eV, or 15% of r²SCAN+rVV10's value.", "zero_point_term_to_add_eV": {"r²SCAN+rVV10": -0.03}}, {"quantity": "largest rise", "definition": "Each method's own largest rise from one state to a later one, between the reactants and the products, among the states that it calculated. In r²SCAN+rVV10 it's from the path's start to saddle 1.", "eV": {"r²SCAN+rVV10": 1.66, "HSE06-D3(BJ)": 1.71, "rev-vdW-DF2": 1.39, "RPBE": 1.8}, "agreement": "The slab's 3 methods with dispersion span 0.32 eV, or 19% of r²SCAN+rVV10's value.", "zero_point_term_to_add_eV": {"r²SCAN+rVV10": 0.0}}, {"quantity": "adsorption energy", "definition": "The energy of the path's start less that of the reactants apart. It's negative where the gas binds, before it reacts. Only places near the reacting sites were searched.", "eV": {"r²SCAN+rVV10": -0.15, "HSE06-D3(BJ)": -0.16, "rev-vdW-DF2": -0.15, "RPBE": 0.04}, "agreement": "The slab's 3 methods with dispersion agree on the sign, and span 0.01 eV, or 7% of r²SCAN+rVV10's value. RPBE, without dispersion, has the opposite sign to r²SCAN+rVV10.", "zero_point_term_to_add_eV": {"r²SCAN+rVV10": 0.02}}, {"quantity": "reaction energy", "definition": "The energy of the products apart less that of the reactants apart. It's negative where the step releases energy. The surface after was relaxed from this path's end, and may not be in its lowest form.", "eV": {"r²SCAN+rVV10": -1.31, "HSE06-D3(BJ)": -1.01, "rev-vdW-DF2": -1.07, "RPBE": -2.49}, "agreement": "The slab's 3 methods with dispersion agree on the sign, and span 0.30 eV, or 23% of r²SCAN+rVV10's value. RPBE, without dispersion, has the same sign as r²SCAN+rVV10.", "zero_point_term_to_add_eV": {"r²SCAN+rVV10": 0.04}}, {"quantity": "reaction energy before anything leaves", "definition": "The energy of the path's end less that of the reactants apart.", "eV": {"r²SCAN+rVV10": -1.72, "HSE06-D3(BJ)": -1.56, "rev-vdW-DF2": -1.5, "RPBE": -2.18}, "agreement": "The slab's 3 methods with dispersion agree on the sign, and span 0.22 eV, or 13% of r²SCAN+rVV10's value. RPBE, without dispersion, has the same sign as r²SCAN+rVV10.", "zero_point_term_to_add_eV": {"r²SCAN+rVV10": 0.05}}, {"quantity": "desorption energy of what leaves", "definition": "The energy of the products apart less that of the path's end. It includes the surface's relaxation afterwards, and no barrier to it was searched for.", "eV": {"r²SCAN+rVV10": 0.41, "HSE06-D3(BJ)": 0.54, "rev-vdW-DF2": 0.43, "RPBE": -0.31}, "agreement": "The slab's 3 methods with dispersion agree on the sign, and span 0.13 eV, or 32% of r²SCAN+rVV10's value. RPBE, without dispersion, has the opposite sign to r²SCAN+rVV10.", "zero_point_term_to_add_eV": {"r²SCAN+rVV10": -0.01}}], "rate_constants": {"about": "log₁₀ of rates in s⁻¹ over one saddle at one site, by harmonic transition-state theory. Each takes its method's energies, and r²SCAN+rVV10's quantum vibrations of the atoms that the zero-point terms cover, with those under 50 cm⁻¹ raised to that. The spread is that of the methods with dispersion. It isn't the whole error, since tunnelling, other paths, anharmonic motion and the other atoms' entropy are left out. None is given where a barrier is too low for the theory, or from a molecule that the method binds by under 3kT. They haven't been checked against measurements, and aren't rates of growth or etching.", "tables": [{"of": "From the gas over saddle 1. It's for a free site and an ideal gas at 1 Torr, and holds while adsorbed molecules mostly desorb again. None is given where they would mostly fill the site.", "rates": [{"celsius": 25, "log10_per_second": {"r²SCAN+rVV10": -23.1, "HSE06-D3(BJ)": -23.9, "rev-vdW-DF2": -18.8, "RPBE": -28.1}, "spread_in_decades": 5.1}, {"celsius": 250, "log10_per_second": {"r²SCAN+rVV10": -12.0, "HSE06-D3(BJ)": -12.5, "rev-vdW-DF2": -9.5, "RPBE": -14.8}, "spread_in_decades": 3.0}, {"celsius": 600, "log10_per_second": {"r²SCAN+rVV10": -6.0, "HSE06-D3(BJ)": -6.3, "rev-vdW-DF2": -4.5, "RPBE": -7.7}, "spread_in_decades": 1.8}]}, {"of": "From the path's start over saddle 1. The molecule can desorb instead, so this doesn't rank gases by how readily they react.", "rates": [{"celsius": 25, "log10_per_second": {"r²SCAN+rVV10": -16.5, "HSE06-D3(BJ)": -17.4, "rev-vdW-DF2": -12.0, "RPBE": null}, "spread_in_decades": 5.4}, {"celsius": 250, "log10_per_second": {"r²SCAN+rVV10": null, "HSE06-D3(BJ)": -5.2, "rev-vdW-DF2": null, "RPBE": null}}]}, {"of": "Backwards from the path's end over saddle 1. The molecule can desorb instead, so this doesn't rank gases by how readily they react.", "rates": [{"celsius": 25, "log10_per_second": {"r²SCAN+rVV10": -42.3, "HSE06-D3(BJ)": -40.4, "rev-vdW-DF2": -34.3, "RPBE": null}, "spread_in_decades": 8.0}, {"celsius": 250, "log10_per_second": {"r²SCAN+rVV10": -19.1, "HSE06-D3(BJ)": -18.0, "rev-vdW-DF2": -14.5, "RPBE": null}, "spread_in_decades": 4.6}, {"celsius": 600, "log10_per_second": {"r²SCAN+rVV10": -6.7, "HSE06-D3(BJ)": -6.0, "rev-vdW-DF2": -3.9, "RPBE": null}, "spread_in_decades": 2.8}]}]}, "notes": ["Where two minima follow each other on the path, the saddle between them wasn't located. They can differ in conformation or in bonding.", "No saddle was located between intermediate 1 and intermediate 2. But a chain of 19 DFT points joins them, in steps of at most 0.45 Å for an atom and 0.15 Å for a bond, and in r²SCAN+rVV10 its top lies at +0.32 eV, against +1.50 eV for saddle 1.", "A separate search over sites and conformers found no product of this equation alone that lies more than 0.05 eV below this path's."], "states": {"about": "All of these are r²SCAN+rVV10's, unless a key names another method. An atom's number is its place in the cell, and a bonded neighbour is any atom within about 1.3 times the sum of the covalent radii, which at a saddle can be a mere contact. Energies count from the surface before the step, with any arriving gas far away. An imaginary wavenumber is from DFT's curvature along a direction that the optimiser's model gave, so its size is roughly a lower limit. Stiff vibrations are the harmonic ones above 1300 cm⁻¹, of the atoms around the reacting bonds alone. A slab's gap and edges are those of the whole thin slab at its k-points, surface states and underside included, so they aren't the material's own. Those points omit Γ, so they can overstate even the slab's gap, and serve only to compare states. Where a molecule has no bound empty level, its LUMO is a state of its box. The dipole is the whole cell's, and is positive where its positive end is on top. Bader's charges are left out where their basins were doubtful, and on a slab with covalent bonds between like atoms, where their signs can mislead. Hirshfeld's are on another scale, and are usually several times smaller. ", "in_order": [{"state": "the surface before the step", "is": "a minimum", "lengths_Å": {"Si55–Si47": 2.38}, "bonded_neighbours_Å": {"Si47": "Si55 2.38, Ge39 2.43, Ge50 2.44, Ge38 2.44", "Si55": "Cl79 2.04, Cl81 2.04, Cl83 2.04, Si47 2.38"}, "hirshfeld_charges_e": {"Si47": 0.02, "Si55": 0.26}, "gap_eV": {"r²SCAN+rVV10": 1.67, "HSE06-D3(BJ)": 2.07}, "band_edges_from_the_vacuum_eV": {"r²SCAN+rVV10": {"highest_filled": -6.26, "lowest_empty": -4.59}, "HSE06-D3(BJ)": {"highest_filled": -6.56, "lowest_empty": -4.49}}, "dipole_e_Å": -0.85}, {"state": "the arriving gas", "is": "a molecule of HCl", "lengths_Å": {"Cl85–H86": 1.28}, "stiff_vibrations_per_cm": [2979], "bonded_neighbours_Å": {"Cl85": "H86 1.28", "H86": "Cl85 1.28"}, "hirshfeld_charges_e": {"Cl85": -0.11, "H86": 0.11}, "homo_lumo_gap_eV": {"r²SCAN+rVV10": 7.79, "HSE06-D3(BJ)": 8.3}}, {"state": "the path's start", "is": "a minimum", "energy_eV": -0.15, "lengths_Å": {"Si55–Cl85": 4.61, "Si47–H86": 5.27, "Cl85–H86": 1.28, "Si55–Si47": 2.38}, "stiff_vibrations_per_cm": [2875], "bonded_neighbours_Å": {"Si47": "Si55 2.38, Ge39 2.43, Ge50 2.43, Ge38 2.44", "Si55": "Cl83 2.03, Cl79 2.04, Cl81 2.04, Si47 2.38", "Cl85": "H86 1.28", "H86": "Cl85 1.28"}, "hirshfeld_charges_e": {"Si47": 0.02, "Si55": 0.26, "Cl85": -0.13, "H86": 0.06}, "gap_eV": {"r²SCAN+rVV10": 1.67, "HSE06-D3(BJ)": 2.07}, "dipole_e_Å": -1.1}, {"state": "saddle 1", "is": "a saddle", "energy_eV": 1.5, "lengths_Å": {"Si55–Cl85": 2.16, "Si47–H86": 4.26, "Cl85–H86": 2.1, "Si55–Si47": 2.77}, "angles_deg": {"H86–Cl85–Si55": 77, "Si47–Si55–Cl85": 153, "Cl85–H86–Si47": 91, "Si55–Si47–H86": 37}, "stiff_vibrations_per_cm": [2198], "bonded_neighbours_Å": {"Si47": "Ge50 2.42, Ge39 2.47, Ge38 2.48, Si55 2.77", "Si55": "Cl83 2.02, Cl81 2.09, Cl79 2.09, Cl85 2.16, Si47 2.77", "Cl85": "Si55 2.16", "H86": "Cl74 1.34"}, "hirshfeld_charges_e": {"Si47": -0.01, "Si55": 0.28, "Cl85": -0.12, "H86": 0.07}, "gap_eV": {"r²SCAN+rVV10": 1.24, "HSE06-D3(BJ)": 1.66}, "dipole_e_Å": -0.71, "other_bonds_since_the_reactants": "Cl74–H86 formed"}, {"state": "intermediate 1", "is": "a minimum", "energy_eV": 0.22, "lengths_Å": {"Si55–Cl85": 2.02, "Si47–H86": 3.46, "Cl85–H86": 4.29, "Si55–Si47": 5.66}, "other_bonds_since_the_reactants": "Cl74–H86 formed"}, {"state": "intermediate 2", "is": "a minimum", "energy_eV": 0.2, "lengths_Å": {"Si55–Cl85": 2.02, "Si47–H86": 3.51, "Cl85–H86": 4.57, "Si55–Si47": 5.52}, "other_bonds_since_the_reactants": "Cl74–H86 formed"}, {"state": "saddle 2", "is": "a saddle", "energy_eV": 0.37, "lengths_Å": {"Si55–Cl85": 2.02, "Si47–H86": 2.19, "Cl85–H86": 5.4, "Si55–Si47": 5.72}, "angles_deg": {"H86–Cl85–Si55": 42, "Si47–Si55–Cl85": 135, "Cl85–H86–Si47": 144, "Si55–Si47–H86": 36}, "imaginary_wavenumber_per_cm": 242, "stiff_vibrations_per_cm": [1506], "bonded_neighbours_Å": {"Si47": "Ge50 2.37, Ge39 2.41, Ge38 2.42", "Si55": "Cl83 2.01, Cl85 2.02, Cl81 2.02, Cl79 2.03", "Cl85": "Si55 2.02", "H86": "Cl74 1.40"}, "hirshfeld_charges_e": {"Si47": -0.05, "Si55": 0.34, "Cl85": -0.08, "H86": 0.05}, "gap_eV": {"r²SCAN+rVV10": 1.34, "HSE06-D3(BJ)": 1.72}, "dipole_e_Å": -0.58, "other_bonds_since_the_reactants": "Cl74–H86 formed"}, {"state": "the path's end", "is": "a minimum", "energy_eV": -1.72, "lengths_Å": {"Si55–Cl85": 2.02, "Si47–H86": 1.48, "Cl85–H86": 6.16, "Si55–Si47": 5.8}, "stiff_vibrations_per_cm": [2217], "bonded_neighbours_Å": {"Si47": "H86 1.48, Ge38 2.38, Ge50 2.38, Ge39 2.39", "Si55": "Cl83 2.02, Cl85 2.02, Cl81 2.02, Cl79 2.03", "Cl85": "Si55 2.02", "H86": "Si47 1.48"}, "hirshfeld_charges_e": {"Si47": 0.07, "Si55": 0.34, "Cl85": -0.08, "H86": -0.07}, "gap_eV": {"r²SCAN+rVV10": 1.66, "HSE06-D3(BJ)": 2.07}, "dipole_e_Å": -0.8}, {"state": "the surface after the step", "is": "a minimum", "lengths_Å": {"Si47–H86": 1.48}, "stiff_vibrations_per_cm": [2209], "bonded_neighbours_Å": {"Si47": "H86 1.48, Ge50 2.38, Ge38 2.38, Ge39 2.39", "H86": "Si47 1.48"}, "hirshfeld_charges_e": {"Si47": 0.07, "H86": -0.06}, "gap_eV": {"r²SCAN+rVV10": 1.66, "HSE06-D3(BJ)": 2.08}, "band_edges_from_the_vacuum_eV": {"r²SCAN+rVV10": {"highest_filled": -6.28, "lowest_empty": -4.62}, "HSE06-D3(BJ)": {"highest_filled": -6.57, "lowest_empty": -4.49}}, "dipole_e_Å": -0.86}, {"state": "the leaving gas", "is": "a molecule of SiCl₄", "lengths_Å": {"Si55–Cl85": 2.02}, "bonded_neighbours_Å": {"Si55": "Cl79 2.02, Cl85 2.02, Cl81 2.02, Cl83 2.02", "Cl85": "Si55 2.02"}, "hirshfeld_charges_e": {"Si55": 0.34, "Cl85": -0.09}, "homo_lumo_gap_eV": {"r²SCAN+rVV10": 7.12, "HSE06-D3(BJ)": 7.91}}]}, "structures": {"about": "Positions in Å of the reacting groups and the atoms that hold them, with the vacuum along +z. The minima and saddles are r²SCAN+rVV10's. The slab is periodic in its plane, so two bonded atoms may be printed a cell apart.", "the path's start": "Ge38 11.06 8.41 12.54; Ge39 8.32 11.04 12.72; Si47 9.67 9.61 14.15; Ge50 8.72 7.58 15.11; Si55 10.07 10.56 16.29; Cl74 7.94 7.55 17.16; Cl79 8.13 10.86 16.85; Cl81 10.91 9.20 17.56; Cl83 11.00 12.33 16.64; Cl85 8.14 9.45 20.33; H86 8.26 8.90 19.18", "saddle 1": "Ge38 11.01 8.41 12.57; Ge39 8.39 10.99 12.75; Si47 9.84 9.74 14.30; Ge50 8.83 7.63 14.95; Si55 10.00 10.34 17.00; Cl74 7.84 7.54 17.41; Cl79 8.04 10.81 16.42; Cl81 11.08 8.56 17.22; Cl83 11.20 11.96 17.09; Cl85 9.32 10.16 19.05; H86 8.42 8.50 18.13", "saddle 2": "Ge38 11.05 8.43 12.49; Ge39 8.38 10.96 12.62; Si47 9.84 9.75 14.12; Ge50 8.83 7.71 14.76; Si55 12.00 10.30 19.39; Cl74 8.62 8.73 17.03; Cl79 11.04 11.38 17.96; Cl81 11.73 8.33 19.02; Cl83 13.97 10.72 19.34; Cl85 11.23 10.76 21.20; H86 9.38 9.60 16.25", "the path's end": "Ge38 11.07 8.36 12.44; Ge39 8.32 11.03 12.59; Si47 9.65 9.56 13.93; Ge50 8.76 7.70 15.12; Si55 11.85 10.22 19.25; Cl74 8.23 8.29 17.14; Cl79 10.90 11.29 17.82; Cl81 11.60 8.25 18.89; Cl83 13.82 10.65 19.22; Cl85 11.08 10.69 21.06; H86 10.42 10.31 14.94"}, "notes_on_the_results": {"doubts": ["The layer is crowded, with a Cl of the reacting atom 3.13 Å from another atom's, and the energies include that strain or its relief."]}, "run_times": ["search for the lowest product with the learned potential PET-MAD and D3(BJ), 3 runs (82 to 86 atoms): 167 to 216 s each on 16 vCPUs (AMD EPYC).", "relaxations with the learned potential PET-MAD and D3(BJ) (84 atoms): 213 s on 8 vCPUs (AMD EPYC).", "search for the step's paths with the learned potential PET-MAD and D3(BJ) (86 atoms): 3,092 s on 16 vCPUs (AMD EPYC).", "starts for a second search with the learned potential PET-MAD and D3(BJ) (86 atoms): 315 s on 8 vCPUs (AMD EPYC).", "searches for saddles and their ends with a learned potential, and not DFT (86 atoms): 129 s on one shared H100.", "single points on a second search's paths with the learned potential PET-MAD and D3(BJ) (86 atoms): 71 s on 4 vCPUs (AMD EPYC).", "first guesses at the step's saddles with the learned potential PET-MAD and D3(BJ) (86 atoms): 171 s on 16 vCPUs (AMD EPYC).", "relaxations with a learned potential, and not DFT (81 atoms): 21 s on one shared H100.", "checks of the proposed structures with the learned potential PET-MAD and D3(BJ) (86 atoms): 29 s on 8 vCPUs (AMD EPYC).", "single points of a molecule or a capped cluster in HSE06-D3(BJ), ωB97M-V, r²SCAN+rVV10, in a triple-zeta basis, in PySCF, 2 runs (2 to 5 atoms): 6 to 37 s each on 8 vCPUs (AMD EPYC)."]}